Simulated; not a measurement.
{"formula": "Am4Zr3TiO14", "space_group": "R-3m", "property": "magnetic ordering temperature, exchange couplings and magnons", "method": {"name": "r²SCAN fit to collinear orders' energies, with a classical Monte Carlo", "program": "The DFT code and UppASD 6.0.2", "known_error": "Our tests had too few crystals with such spins to give its error."}, "notes": ["The couplings are from the energies of collinear orders, with the relaxed crystal held. 21 runs were made, in cells of up to 44 atoms. The k-meshes have 32 to 64 points.", "The Curie–Weiss temperature is much rougher than an ordering temperature, and can have the wrong sign where couplings compete.", "With the same couplings, quantum spins S would have mean-field and Curie–Weiss temperatures (S + 1)/S times as large as these classical ones.", "An element's sites are numbered as they come in the structure.", "The remaining notes are on the crystal's structure and ground state.", "Nearly all the compounds of Am from which the hull is built are copies of like elements' compounds, so a missing competing phase is likelier than usual.", "A partly filled 5f shell has several states in r²SCAN, and a calculation can end in one that is up to 0.1 eV per atom above the lowest, with another gap and another ranking of the magnetic orders. In our tests against measurement, r²SCAN bound trivalent americium too weakly, by about 0.8 eV for each Am atom, and tetravalent by 0.4. So it can make americium divalent where it really isn't.", "The ground state's moments on americium are the spins alone, without the orbital moments that spin–orbit coupling brings. In trivalent americium, the usual kind, the orbital moment cancels the spin, so americium may really have no moment.", "r²SCAN puts the filled 5f levels of americium too high and the empty ones too low, so the real gap may be much wider than r²SCAN's, as it was by 1.5 to 2 eV in our tests of three dioxides.", "r²SCAN can choose the wrong magnetic order, or give one to a crystal that really has none."], "structure": {"cell": {"a": 7.466, "c": 18.317}, "sites": [["Am", "3a", 0, 0, 0], ["Am", "9d", 0.5, 0, 0.5], ["Zr", "9e", 0.5, 0, 0], ["Ti", "3b", 0, 0, 0.5], ["O", "6c", 0, 0, 0.1255], ["O", "18h", 0.1316, 0.8684, 0.4448], ["O", "18h", 0.141, 0.859, 0.6982]], "relaxed_in": "r²SCAN", "starting_structure": "a guess, made by putting other elements into another crystal's structure, with its cell estimated from like compounds, by learned potentials and a fit to DFT's volumes"}, "values": {"curie_temperature_K": null}, "ground_state": {"method": "r²SCAN", "program": "dft", "energy_above_hull_meV_per_atom": 5, "magnetic_order": "ferromagnetic"}, "notes_on_the_results": {"notes": ["Because of the f moments of Am, none of the figures below is given as a value.", "They are fitted to E = −Σ J e·e over pairs of unit vectors, so a positive J favours parallel spins. There are 11 couplings, out to 7.5 Å, which take in those of longer bonds. Of the couplings, 4 are too small to tell from none, and taken as none. The fit misses the energies by 0.05 meV per spin, where those energies span 12 meV per spin. The spins are Am1 6.0 and Am2 6.0 μB, by the orders' net moments. Spin–orbit coupling is left out, and the functional describes the f moments of Am badly, so what follows may be far from the truth.", "The chief couplings in meV, each with the first atom's number of such neighbours: Am2–Am2 +3.26 (4 at 3.73 Å), +0.08 (4 at 6.47 Å), +0.14 (4 at 7.47 Å), +0.12 (4 at 7.47 Å); Am1–Am2 +2.32 (6 at 3.74 Å); Am1–Am1 +0.12 (6 at 7.47 Å), +0.07 (6 at 7.47 Å).", "All of one atom's couplings add up to: Am1 +15.0, Am2 +19.0 meV.", "In the model this order is stable against every small turn, so no spiral, canting or other order lies lower.", "In a classical Monte Carlo (UppASD) it orders at 49 K, against 70 K in mean field. The Curie–Weiss temperature is +70 K for these classical spins.", "Magnons, by UppASD's linear spin-wave theory without anisotropy: their band is 8.5 meV wide, and the stiffness D of ħω = Dq² is 17 meV Å², the geometric mean of three principal values that run from 14 to 18. That is an exchange stiffness A of 0.54 pJ/m."]}, "run_times": {"this_property": ["r²SCAN single point, 2 runs (22 atoms, 4×4×4 k-mesh, spin-polarised): 92 s each on 4 vCPUs (Intel Xeon).", "r²SCAN single point, 19 runs (spin-polarised): from 35 s (22 atoms, 4×4×4 k-mesh) to 3.0 min (44 atoms, 36 k-points) on 16 vCPUs, summing to 31 min.", "UppASD, classical Heisenberg Monte Carlo temperature scan with the model's ground state and spin waves (4 spins and 36 couplings per cell, supercells of some thousands of spins): 26 s on 16 vCPUs (AMD EPYC).", "Together these used 8.6 vCPU-hours."]}}